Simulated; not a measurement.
{"reaction": "HfCpCl3 → HfCl3 + Cp", "what": "Loss of Cp from trichloro(cyclopentadienyl)hafnium as a radical, in the gas", "ligands": {"Cp": "cyclopentadienyl"}, "about": "Each species is calculated as one uncharged molecule in vacuum, in its lowest form found, whatever its form in a real solid, liquid or vapour. Molecules are chosen to fill series, and some have never been made.", "series": ["Loss of Cp from MCpCl3 as a radical, in the gas", "Loss of X from HfCl3X as a radical, in the gas"], "method": {"program": "The DFT code, in Gaussian basis sets, with all electrons and scalar relativity (X2C).", "structures": "Shapes, conformers and spins were searched with the learned potential OrbMol-v2. The lowest few of each spin were then relaxed in PBE0-D3(BJ), which also gave the harmonic vibrations. That used x2c-TZVPPall on C and H, and the energies' basis on other atoms.", "energies": "Single points on those structures, each with a search for lower electronic states, in x2c-TZVPPall (quadruple zeta from K on) with added diffuse functions, and with no counterpoise correction. Open shells are unrestricted, and so is a singlet where that lowers it. Each species has the spin that is lowest in ωB97M-V, which is the main method. ωB97M(2) is a double hybrid. Its second-order term can fail badly for a partly filled d shell, above all in the first row.", "CCSD(T)": "On restricted Hartree–Fock orbitals, in x2c-TZVPPall, plus MP2's change on going to x2c-QZVPPall with added diffuse functions. Hf to Hg instead have cc-pwCVTZ-PP and cc-pwCVQZ-PP, with core potentials. The valence is correlated, with any shells just under it, and the rest is frozen. It isn't extrapolated to a complete basis.", "thermal_terms": "An ideal gas at 1 bar, of rigid rotors with PBE0-D3(BJ)'s unscaled harmonic vibrations. The entropy of modes under about 100 cm⁻¹ is damped by Grimme's formula. Only one conformer counts, so entropies and free energies of floppy molecules are rough. All the methods share these terms, and the spin–orbit shift.", "charges_and_bond_orders": "Intrinsic charges and spin populations come from the DFT code's own form of intrinsic atomic orbitals, and bond orders are Wiberg–Mayer indices in similar orbitals.", "spin_orbit_coupling": "Its shift is that of self-consistent two-component PBE0, in a triple-zeta basis with spin–orbit core potentials on heavy atoms. A light degenerate radical has its first-order lowering instead, and a free F, Cl or Br atom has its hydride's shift plus that lowering (an atom's from the DFT code's built-in PBE atom)."}, "check_against_measurements": "This reaction counts as unchecked, as the check had too few cases like it. On 30 measured transition metals' bond enthalpies (nearly all to F, Cl or methyl, and none of them to Zr or Hf), ωB97M-V is off by a mean of 18 kJ/mol (4.8%), and passes the marks that were set beforehand.", "check_of_the_search": "Of 139 random reactions that were searched again, with 2.5 times the effort and other random starts, 0 of 263 species and 2 of 32 saddles came out over 4 kJ/mol lower. The largest fall in a barrier was 41 kJ/mol (13%). The reaction enthalpies moved by a mean of 0.1 kJ/mol (0.04%). That leaves out 1 whose repeat hadn't ended.", "products_less_reactants": {"enthalpy_at_298_K_kJ_per_mol": {"ωB97M-V": 436.1, "PBE0-D3(BJ)": 425.3, "r²SCAN-D4": 411.5, "ωB97M(2)": 450.9, "CCSD(T)": 438.3}, "agreement": "The 5 values agree on its sign. They span 39 kJ/mol, or 9% of ωB97M-V's.", "its_parts_kJ_per_mol": {"ωB97M-V electronic energy": 451.8, "spin–orbit shift": -0.9, "PBE0-D3(BJ) zero-point energy": -18.4, "heating to 298 K": 3.7}, "PBE0-D3(BJ)_entropy_at_298_K_J_per_mol_K": 191, "ωB97M-V_Gibbs_energy_at_1_bar_kJ_per_mol": {"298 K": 379, "500 K": 341, "700 K": 303}, "D3(BJ)_dispersion's_part_of_PBE0's_value_kJ_per_mol": 19.8}, "the_broken_bond_in_PBE0-D3(BJ)": {"ligand": "Cp", "binds": "by 5 of its 5 possible donor atoms", "distances_Å": {"Hf–C": [2.472, 2.473, 2.478, 2.479, 2.48]}, "sum_of_those_bonds'_orders": 1.27, "ligand's_intrinsic_charge_e": -0.21, "ligand's_Bader_charge_e": -0.43, "electronic_energy_to_part_the_unrelaxed_fragments_kJ_per_mol": 503, "their_relaxation_afterwards_kJ_per_mol": {"the rest": -46, "the ligand": -16}}, "ceilings_on_the_rate": {"method": "A rough ceiling, as no path was searched: the equilibrium constant, times the rate at which the two products would rejoin if every collision of hard spheres 5 Å across did so, and at most kT/h. A barrier to rejoining, a change of spin or the need to line up makes the real rate lower, perhaps by powers of ten. It's the forward rate alone, in the high-pressure limit, so a small molecule at a reactor's pressure can be far slower, and a surface far faster. The rates aren't checked against measurements, and an error of 10 kJ/mol changes one 8-fold at 300 °C. The methods share their entropies, whose error can be tenfold too, and isn't in the spread.", "200 °C": {"log10_of_the_rate_per_s": {"ωB97M-V": -28.5, "PBE0-D3(BJ)": -27.3, "r²SCAN-D4": -25.7, "ωB97M(2)": -30.1, "CCSD(T)": -28.7}, "spread_across_methods_in_powers_of_ten": 4.3, "in_ωB97M-V": {"set_by": "the products' parting", "ΔH_kJ_per_mol": 436, "log10_of_the_prefactor_of_exp(−ΔH/RT)_per_s": 19.6}}, "300 °C": {"log10_of_the_rate_per_s": {"ωB97M-V": -20.1, "PBE0-D3(BJ)": -19.1, "r²SCAN-D4": -17.9, "ωB97M(2)": -21.5, "CCSD(T)": -20.3}, "spread_across_methods_in_powers_of_ten": 3.6, "in_ωB97M-V": {"set_by": "the products' parting", "ΔH_kJ_per_mol": 435, "log10_of_the_prefactor_of_exp(−ΔH/RT)_per_s": 19.5}}, "400 °C": {"log10_of_the_rate_per_s": {"ωB97M-V": -14.3, "PBE0-D3(BJ)": -13.5, "r²SCAN-D4": -12.4, "ωB97M(2)": -15.4, "CCSD(T)": -14.5}, "spread_across_methods_in_powers_of_ten": 3.1, "in_ωB97M-V": {"set_by": "the products' parting", "ΔH_kJ_per_mol": 434, "log10_of_the_prefactor_of_exp(−ΔH/RT)_per_s": 19.4}}}, "species": [{"species": "HfCpCl3", "name": "trichloro(cyclopentadienyl)hafnium", "formula": "C5H5Cl3Hf", "spin": "singlet", "starts_relaxed": {"by the learned potential": 24, "by DFT, until clearly higher": 1}, "in_PBE0-D3(BJ)": {"bonds_to_the_centre": [{"ligand": "Cp", "count": 1, "binds": "by 5 of its 5 possible donor atoms", "distances_Å": {"Hf–C": [2.472, 2.473, 2.478, 2.479, 2.48]}, "sum_of_those_bonds'_orders": 1.27, "ligand's_intrinsic_charge_e": -0.21}, {"ligand": "Cl", "count": 3, "distances_Å": {"Hf–Cl": 2.337}, "bond_order": 1.01, "relaxed_force_constant_N_per_m": 229, "ligand's_intrinsic_charge_e": -0.34}], "angles_degrees": {"Cl–Hf–Cl": [105], "Cl–Hf–Cp": [113, 114]}, "centre's_charge_e": {"intrinsic": 1.23, "Bader": 2.35}, "dipole_moment_D": 4.04, "highest_filled_level_eV": -7.97, "orbital_gap_eV": 6.31, "zero_point_energy_kJ_per_mol": 232.0, "entropy_at_298_K_J_per_mol_K": 441, "strongest_harmonic_infrared_bands_[cm⁻¹,km/mol]": [[308, 8], [365, 182], [844, 165], [1045, 27], [1485, 8]], "atoms_Å": "Hf 0.000 0.000 0.000; C -1.442 1.930 -0.590; C -2.176 1.131 0.312; C -2.456 -0.101 -0.323; C -1.883 -0.068 -1.609; C -1.250 1.187 -1.773; H -1.058 2.918 -0.393; H -2.455 1.402 1.319; H -2.983 -0.932 0.118; H -1.892 -0.869 -2.331; H -0.696 1.505 -2.643; Cl 1.241 -1.193 -1.581; Cl 1.470 1.615 0.834; Cl -0.333 -1.484 1.775"}}, {"species": "HfCl3", "name": "hafnium trichloride", "formula": "Cl3Hf", "spin": "doublet", "⟨S²⟩_in_ωB97M-V": 0.751, "starts_relaxed": {"by the learned potential": 16, "by DFT, until clearly higher": 5}, "in_PBE0-D3(BJ)": {"bonds_to_the_centre": [{"ligand": "Cl", "count": 3, "distances_Å": {"Hf–Cl": 2.307}, "bond_order": 1.06, "relaxed_force_constant_N_per_m": 251, "ligand's_intrinsic_charge_e": -0.33}], "angles_degrees": {"Cl–Hf–Cl": [120]}, "centre's_charge_e": {"intrinsic": 1.0, "Bader": 1.93}, "centre's_intrinsic_spin_population": 1.05, "dipole_moment_D": 0.0, "highest_filled_level_eV": -6.13, "orbital_gap_eV": 3.63, "zero_point_energy_kJ_per_mol": 8.3, "entropy_at_298_K_J_per_mol_K": 347, "strongest_harmonic_infrared_bands_[cm⁻¹,km/mol]": [[393, 173]], "atoms_Å": "Hf 0.000 0.000 0.000; Cl 0.525 -2.243 0.124; Cl -2.089 0.659 -0.722; Cl 1.567 1.585 0.594"}}, {"species": "Cp", "name": "cyclopentadienyl radical", "formula": "C5H5", "smiles": "[CH]1C=CC=C1", "spin": "doublet", "⟨S²⟩_in_ωB97M-V": 0.767}], "run_times": ["search over shapes, conformers and spins, with the learned potential OrbMol-v2, 3 runs (4 to 14 atoms): 13 to 41 s each on 4 vCPUs (AMD EPYC).", "PBE0-D3(BJ) relaxations and vibrations, in the DFT code (14 atoms): 308 s on 8 vCPUs (AMD EPYC).", "single points in four functionals, with PBE0's charges and bond orders, in the DFT code (14 atoms): 184 s on 8 vCPUs (AMD EPYC).", "PBE0-D3(BJ) relaxations and vibrations, in the DFT code, 2 runs (4 to 10 atoms): 28 to 500 s each on 4 vCPUs (AMD EPYC).", "single points in four functionals, with PBE0's charges and bond orders, in the DFT code, 2 runs (4 to 10 atoms): 54 to 69 s each on 4 vCPUs (AMD EPYC).", "PBE0 single points without and with spin–orbit coupling, in the DFT code (14 atoms): 27 s on 8 vCPUs (AMD EPYC).", "CCSD(T) in a triple-zeta basis, and MP2 in a quadruple-zeta one, in the DFT code (14 atoms): 315 s on 32 vCPUs (AMD EPYC).", "PBE0 single points without and with spin–orbit coupling, in the DFT code, 2 runs (4 to 10 atoms): 14 to 28 s each on 4 vCPUs (AMD EPYC).", "CCSD(T) in a triple-zeta basis, and MP2 in a quadruple-zeta one, in the DFT code, 2 runs (4 to 10 atoms): 66 to 118 s each on 8 vCPUs (AMD EPYC).", "PBE0-D3(BJ) single points of the two unrelaxed fragments, in the DFT code (4 atoms): 21 s on 4 vCPUs (AMD EPYC)."]}